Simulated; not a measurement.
{"reaction": "ZrCl4(NH2Me) → ZrCl4 + MeNH2", "what": "Loss of NH2Me from tetrachloro(methylamine)zirconium as a neutral molecule, in the gas", "ligands": {"NH2Me": "methylamine"}, "about": "Each species is calculated as one uncharged molecule in vacuum, in its lowest form found, whatever its form in a real solid, liquid or vapour. Molecules are chosen to fill series, and some have never been made.", "series": ["Loss of NH2Me from MCl4(NH2Me) as a neutral molecule, in the gas", "Loss of L from ZrCl4L as a neutral molecule, in the gas", "Loss of NH2Me from Zr(NH2Me)Z4 as a neutral molecule, in the gas"], "method": {"program": "The DFT code, in Gaussian basis sets, with all electrons and scalar relativity (X2C).", "structures": "Shapes, conformers and spins were searched with the learned potential OrbMol-v2. The lowest few of each spin were then relaxed in PBE0-D3(BJ), which also gave the harmonic vibrations. That used x2c-TZVPPall on C and H, and the energies' basis on other atoms.", "energies": "Single points on those structures, each with a search for lower electronic states, in x2c-TZVPPall (quadruple zeta from K on) with added diffuse functions, and with no counterpoise correction. Open shells are unrestricted, and so is a singlet where that lowers it. Each species has the spin that is lowest in ωB97M-V, which is the main method. ωB97M(2) is a double hybrid.", "CCSD(T)": "On restricted Hartree–Fock orbitals, in x2c-TZVPPall, plus MP2's change on going to x2c-QZVPPall with added diffuse functions. Hf to Hg instead have cc-pwCVTZ-PP and cc-pwCVQZ-PP, with core potentials. The valence is correlated, with any shells just under it, and the rest is frozen. It isn't extrapolated to a complete basis.", "thermal_terms": "An ideal gas at 1 bar, of rigid rotors with PBE0-D3(BJ)'s unscaled harmonic vibrations. The entropy of modes under about 100 cm⁻¹ is damped by Grimme's formula. Only one conformer counts, so entropies and free energies of floppy molecules are rough. All the methods share these terms, and the spin–orbit shift.", "charges_and_bond_orders": "Intrinsic charges and spin populations come from the DFT code's own form of intrinsic atomic orbitals, and bond orders are Wiberg–Mayer indices in similar orbitals.", "spin_orbit_coupling": "Its shift is that of self-consistent two-component PBE0, in a triple-zeta basis with spin–orbit core potentials on heavy atoms. A light degenerate radical has its first-order lowering instead, and a free F, Cl or Br atom has its hydride's shift plus that lowering (an atom's from the DFT code's built-in PBE atom)."}, "check_against_measurements": "This reaction counts as unchecked, as the check had too few cases like it. On 25 measured binding enthalpies of neutral ligands (mostly CO on transition metals, and amines and ethers on group 13), ωB97M-V is off by a mean of 13 kJ/mol (12%), and misses the marks that were set beforehand.", "check_of_the_search": "Of 139 random reactions that were searched again, with 2.5 times the effort and other random starts, 0 of 263 species and 2 of 32 saddles came out over 4 kJ/mol lower. The largest fall in a barrier was 41 kJ/mol (13%). The reaction enthalpies moved by a mean of 0.1 kJ/mol (0.04%). That leaves out 1 whose repeat hadn't ended.", "products_less_reactants": {"enthalpy_at_298_K_kJ_per_mol": {"ωB97M-V": 106.6, "PBE0-D3(BJ)": 102.8, "r²SCAN-D4": 101.1, "ωB97M(2)": 107.3, "CCSD(T)": 107.5}, "agreement": "The 5 values agree on its sign. They span 6 kJ/mol, or 6% of ωB97M-V's.", "its_parts_kJ_per_mol": {"ωB97M-V electronic energy": 115.3, "spin–orbit shift": 0.0, "PBE0-D3(BJ) zero-point energy": -9.5, "heating to 298 K": 0.9}, "PBE0-D3(BJ)_entropy_at_298_K_J_per_mol_K": 149, "ωB97M-V_Gibbs_energy_at_1_bar_kJ_per_mol": {"298 K": 62, "500 K": 31, "700 K": 1}, "D3(BJ)_dispersion's_part_of_PBE0's_value_kJ_per_mol": 16.4}, "the_broken_bond_in_PBE0-D3(BJ)": {"ligand": "NH2Me", "distances_Å": {"Zr–N": 2.419}, "bond_order": 0.33, "relaxed_force_constant_N_per_m": 87, "ligand's_intrinsic_charge_e": 0.19, "ligand's_Bader_charge_e": 0.09, "electronic_energy_to_part_the_unrelaxed_fragments_kJ_per_mol": 140, "their_relaxation_afterwards_kJ_per_mol": {"the rest": -27, "the ligand": -1}}, "ceilings_on_the_rate": {"method": "A rough ceiling, as no path was searched: the equilibrium constant, times the rate at which the two products would rejoin if every collision of hard spheres 5 Å across did so, and at most kT/h. A barrier to rejoining, a change of spin or the need to line up makes the real rate lower, perhaps by powers of ten. It's the forward rate alone, in the high-pressure limit, so a small molecule at a reactor's pressure can be far slower, and a surface far faster. The rates aren't checked against measurements, and an error of 10 kJ/mol changes one 8-fold at 300 °C. The methods share their entropies, whose error can be tenfold too, and isn't in the spread.", "200 °C": {"log10_of_the_rate_per_s": {"ωB97M-V": 6.0, "PBE0-D3(BJ)": 6.4, "r²SCAN-D4": 6.6, "ωB97M(2)": 5.9, "CCSD(T)": 5.9}, "spread_across_methods_in_powers_of_ten": 0.7, "in_ωB97M-V": {"set_by": "the products' parting", "ΔH_kJ_per_mol": 105, "log10_of_the_prefactor_of_exp(−ΔH/RT)_per_s": 17.5}}, "300 °C": {"log10_of_the_rate_per_s": {"ωB97M-V": 8.0, "PBE0-D3(BJ)": 8.4, "r²SCAN-D4": 8.5, "ωB97M(2)": 7.9, "CCSD(T)": 7.9}, "spread_across_methods_in_powers_of_ten": 0.6, "in_ωB97M-V": {"set_by": "the products' parting", "ΔH_kJ_per_mol": 103, "log10_of_the_prefactor_of_exp(−ΔH/RT)_per_s": 17.4}}, "400 °C": {"log10_of_the_rate_per_s": {"ωB97M-V": 9.4, "PBE0-D3(BJ)": 9.7, "r²SCAN-D4": 9.8, "ωB97M(2)": 9.4, "CCSD(T)": 9.3}, "spread_across_methods_in_powers_of_ten": 0.5, "in_ωB97M-V": {"set_by": "the products' parting", "ΔH_kJ_per_mol": 102, "log10_of_the_prefactor_of_exp(−ΔH/RT)_per_s": 17.3}}}, "species": [{"species": "ZrCl4(NH2Me)", "name": "tetrachloro(methylamine)zirconium", "formula": "CH5Cl4NZr", "spin": "singlet", "starts_relaxed": {"by the learned potential": 40, "by DFT, until clearly higher": 2}, "in_PBE0-D3(BJ)": {"bonds_to_the_centre": [{"ligand": "Cl", "count": 3, "distances_Å": {"Zr–Cl": 2.358}, "bond_order": 0.96, "relaxed_force_constant_N_per_m": 198, "ligand's_intrinsic_charge_e": -0.38}, {"ligand": "Cl", "count": 1, "distances_Å": {"Zr–Cl": 2.347}, "bond_order": 1.0, "relaxed_force_constant_N_per_m": 222, "ligand's_intrinsic_charge_e": -0.35}, {"ligand": "NH2Me", "count": 1, "distances_Å": {"Zr–N": 2.419}, "bond_order": 0.33, "relaxed_force_constant_N_per_m": 87, "ligand's_intrinsic_charge_e": 0.19}], "angles_degrees": {"Cl–Zr–Cl": [99, 117, 119], "Cl–Zr–N": [80, 82, 178]}, "centre's_charge_e": {"intrinsic": 1.28, "Bader": 2.42}, "dipole_moment_D": 5.59, "highest_filled_level_eV": -8.84, "orbital_gap_eV": 6.57, "zero_point_energy_kJ_per_mol": 191.1, "entropy_at_298_K_J_per_mol_K": 455, "strongest_harmonic_infrared_bands_[cm⁻¹,km/mol]": [[388, 150], [397, 237], [573, 36], [1031, 125], [3062, 35]], "atoms_Å": "Zr 0.000 0.000 0.000; Cl 0.133 2.019 1.210; Cl -1.211 -1.763 0.984; Cl 2.175 -0.791 0.394; Cl 0.086 0.150 -2.348; C -3.187 0.114 -1.178; N -2.226 0.873 -0.366; H -4.149 0.624 -1.256; H -3.336 -0.865 -0.726; H -2.774 -0.025 -2.175; H -2.091 1.797 -0.764; H -2.608 1.031 0.562"}}, {"species": "ZrCl4", "name": "zirconium tetrachloride", "formula": "Cl4Zr", "spin": "singlet", "starts_relaxed": {"by the learned potential": 16, "by DFT, until clearly higher": 3}, "in_PBE0-D3(BJ)": {"bonds_to_the_centre": [{"ligand": "Cl", "count": 4, "distances_Å": {"Zr–Cl": 2.316}, "bond_order": 1.06, "relaxed_force_constant_N_per_m": 249, "ligand's_intrinsic_charge_e": -0.32}], "angles_degrees": {"Cl–Zr–Cl": [109, 110]}, "centre's_charge_e": {"intrinsic": 1.26, "Bader": 2.37}, "dipole_moment_D": 0.0, "highest_filled_level_eV": -9.71, "orbital_gap_eV": 7.02, "zero_point_energy_kJ_per_mol": 13.0, "entropy_at_298_K_J_per_mol_K": 363, "strongest_harmonic_infrared_bands_[cm⁻¹,km/mol]": [[105, 8], [427, 352]], "atoms_Å": "Zr 0.000 0.000 0.000; Cl 0.553 -2.246 0.125; Cl 0.096 0.698 -2.206; Cl 1.498 1.234 1.263; Cl -2.144 0.314 0.816"}}, {"species": "MeNH2", "name": "methylamine", "formula": "CH5N", "smiles": "CN", "spin": "singlet"}], "run_times": ["search over shapes, conformers and spins, with the learned potential OrbMol-v2, 3 runs (5 to 12 atoms): 12 to 59 s each on 4 vCPUs (AMD EPYC, Intel Xeon).", "PBE0-D3(BJ) relaxations and vibrations, in the DFT code (12 atoms): 220 s on 8 vCPUs (AMD EPYC).", "single points in four functionals, with PBE0's charges and bond orders, in the DFT code (12 atoms): 103 s on 8 vCPUs (AMD EPYC).", "PBE0-D3(BJ) relaxations and vibrations, in the DFT code, 2 runs (5 to 7 atoms): 18 to 208 s each on 4 vCPUs (AMD EPYC).", "single points in four functionals, with PBE0's charges and bond orders, in the DFT code, 2 runs (5 to 7 atoms): 11 to 40 s each on 4 vCPUs (AMD EPYC).", "PBE0 single points without and with spin–orbit coupling, in the DFT code, 3 runs (5 to 12 atoms): 3 to 28 s each on 4 vCPUs (AMD EPYC).", "CCSD(T) in a triple-zeta basis, and MP2 in a quadruple-zeta one, in the DFT code (12 atoms): 224 s on 16 vCPUs (AMD EPYC).", "CCSD(T) in a triple-zeta basis, and MP2 in a quadruple-zeta one, in the DFT code (5 atoms): 30 s on 8 vCPUs (AMD EPYC).", "CCSD(T) in a triple-zeta basis, and MP2 in a quadruple-zeta one, in the DFT code (7 atoms): 5 s on 4 vCPUs (AMD EPYC).", "PBE0-D3(BJ) single points of the two unrelaxed fragments, in the DFT code (5 atoms): 11 s on 4 vCPUs (AMD EPYC)."]}